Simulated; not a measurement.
{"formula": "Li4CoHfO6", "space_group": "C2", "property": "effective masses", "method": {"name": "r²SCAN+U without spin–orbit coupling or phonons, as the bare bands' conductivity masses, averaged over each edge's carriers at 300 K", "program": "The DFT code and BoltzTraP2 26.3.1"}, "notes": ["A carrier's mass is the harmonic mean over directions.", "The distance to the next band is the least at one k-point, among the states within 0.1 eV of the edge.", "The masses are averaged over magnetic domains.", "The moments are held in their order, which a real crystal may have lost at 300 K. Another order, even of nearly the same energy, can halve or double a heavy mass.", "These masses can depend strongly on the U, and with the same U two codes differed by a quarter in one of our tests. Real carriers in such a crystal may hop as small polarons, which are left out.", "The remaining notes are on the crystal's structure and ground state.", "In our tests on oxides, the gap in r²SCAN with a U missed measured ones by 0.5 eV on average, and was about as often too wide as too narrow.", "r²SCAN+U can choose the wrong magnetic order, or give one to a crystal that really has none."], "caution": "Some of these results are doubtful; see the notes after them.", "values": {"electron_mass_mₑ": 3.8, "electron_masses_by_direction_mₑ": {"at 6° from [101]": 2.0, "along b": 4.3, "at 6° from [10−1]": 16}, "electron_density_of_states_mass_mₑ": 4.7, "effective_density_of_conduction_states_at_300_K_per_cm3": 2.6e+20, "distance_to_the_next_conduction_band_of_its_spin_eV": 0.05, "hole_mass_mₑ": 5.4, "hole_masses_by_direction_mₑ": {"along b": 4.6, "at 7° from [101]": 4.8, "at 7° from [10−1]": 7.6}, "hole_density_of_states_mass_mₑ": 6.6, "effective_density_of_valence_states_at_300_K_per_cm3": 4.2e+20, "distance_to_the_next_valence_band_of_its_spin_eV": 0.05}, "structure": {"cell": {"a": 5.087, "b": 8.913, "c": 5.058, "beta": 108.3}, "sites": [["Li", "2a", 0, 0, 0], ["Li", "2a", 0, 0.3217, 0], ["Li", "2a", 0, 0.7044, 0], ["Li", "2b", 0, 0.1734, 0.5], ["Co", "2b", 0, 0.8397, 0.5], ["Hf", "2b", 0, 0.5081, 0.5], ["O", "4c", 0.2208, 0.6844, 0.7324], ["O", "4c", 0.235, 0.8438, 0.2736], ["O", "4c", 0.2291, 0.9882, 0.7297]], "relaxed_in": "r²SCAN+U (U = 2.3 eV on Co)", "starting_structure": "a calculated one from the Open Quantum Materials Database"}, "ground_state": {"method": "r²SCAN+U", "program": "dft", "energy_above_hull_meV_per_atom": 42, "magnetic_order": "antiferromagnetic"}, "notes_on_the_results": {"notes": ["The magnetic cell is twice as large as the crystal's primitive cell. That folds the bands, so the next band can be the same one, brought from another wavevector."], "on_the_method": {"known_error": "We have no test on magnets or on bands as narrow as its electrons' and holes', whose masses depend strongly on the functional and the U, and whose real carriers often hop as small polarons."}}, "run_times": {"this_property": ["r²SCAN+U single point with band energies, 6 runs (24 atoms, 210 k-points, spin-polarised): from 23 s (bands at 31 k-points) to 3.0 min (bands at 320 k-points) on 16 vCPUs, summing to 10 min.", "BoltzTraP2, band interpolation and Boltzmann transport (24 atoms, 20 bands, 434 irreducible k-points): 17 s on 4 vCPUs (AMD EPYC).", "Together these used 2.7 vCPU-hours."]}}